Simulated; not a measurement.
{"formula": "Sc3CuZn2", "space_group": "P4/mmm", "property": "magnetic ground state among collinear orders", "method": {"name": "r²SCAN", "program": "dft", "known_error": "On metals with no moment on V to Ni or in an f shell in our tests, it told rightly whether a magnet has a net moment or is an antiferromagnet in 4 of 7, gave moments to 7 of 18 that have no magnetic order, and made weak magnets' moments several times too large. Its competing phases and elements may have used any of our builds. Put on one zero, their energies agreed within 0.13 meV per atom in nine of ten, but about one magnetic run in fifty ended in another state."}, "structure": {"cell": {"a": 3.293, "c": 9.939}, "sites": [["Sc", "1a", 0, 0, 0], ["Sc", "2g", 0, 0, 0.3403], ["Cu", "1d", 0.5, 0.5, 0.5], ["Zn", "2h", 0.5, 0.5, 0.1681]], "relaxed_in": "r²SCAN", "starting_structure": "a calculated one from the Alexandria database"}, "values": {"magnetic_order": "none", "kind_of_order_is_decided_in_this_method": true, "net_moment_μB_per_formula_unit": 0.0}, "ground_state": {"method": "r²SCAN", "program": "dft", "energy_above_hull_meV_per_atom": 2}, "notes_on_the_results": {"notes": ["No lower state came from starting with parallel or opposed spins."]}}